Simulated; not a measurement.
{"formula": "ZrNI", "space_group": "Pmmn", "property": "Seebeck coefficient against doping and temperature", "of": {"carriers": "electrons"}, "method": {"name": "Boltzmann equation at a constant relaxation time, on HSE06's bands with spin–orbit coupling, as our own script fitted them to its levels and r²SCAN's", "program": "The DFT code and BoltzTraP2 26.3.1", "known_error": "In our only tests with gaps over 1 eV in r²SCAN, on three oxides and TiCoSb, whose gaps reach 2.2 eV, it fell short of all 14 measured coefficients, typically by a third. Our checks add no k-points between the lines that a note describes, so a value can occasionally be off by several times what they show, above all where many bands cross near an edge, as in a supercell."}, "notes": ["Each mass is that of one parabolic band with as many electrons and the same conductivity or Seebeck coefficient.", "While one sign of carrier conducts, the coefficient depends on how the relaxation time changes with energy, and not on its length. The second set of values has scattering in proportion to the density of states, which in doped crystals missed measurements by more, nearly always falling short, and sometimes had the wrong sign.", "The highest power factor is sought among the dopings of 10¹⁷ to 10²¹ per cm³ that give the coefficient the carriers' own sign, and leave the Fermi level within 0.5 eV of the gap.", "Doping only moves the Fermi level in the static crystal's bands, which is crude at 10²¹ per cm³. Phonon drag and polarons are left out, and whether the crystal can be so doped or so heated isn't calculated.", "The remaining notes are on the crystal's structure and ground state.", "The gap in r²SCAN+rVV10 is typically 20 to 30% too narrow, by our tests.", "With spin–orbit coupling a gap in r²SCAN+rVV10 is usually too narrow, so it needn't be nearer the real one than the gap without."], "caution": "Some of these results are doubtful; see the notes after them.", "structure": {"origin_choice": 2, "cell": {"a": 3.746, "b": 4.1, "c": 9.475}, "sites": [["Zr", "2a", 0.25, 0.25, 0.0902], ["N", "2b", 0.25, 0.75, 0.0246], ["I", "2b", 0.25, 0.75, 0.6668]], "relaxed_in": "r²SCAN+rVV10", "starting_structure": "a calculated one from the Materials Project"}, "values": {"net_doping_per_cm3": [1e+18, 1e+19, 1e+20, 1e+21], "seebeck_coefficient_microvolt_per_K": {"300 K": [-474, -276, -87, null], "600 K": [-534, -336, -140, null], "900 K": [-569, -371, -174, null]}, "seebeck_coefficient_with_scattering_by_density_of_states_microvolt_per_K": {"300 K": [-471, -273, -83, null], "600 K": [-528, -329, -133, null], "900 K": [-560, -362, -164, null]}, "seebeck_coefficient_by_axis_microvolt_per_K": {"a": {"300 K": [-474, -276, -86, null], "600 K": [-533, -335, -139, null], "900 K": [-568, -370, -173, null]}, "b": {"300 K": [-475, -277, -88, null], "600 K": [-535, -337, -142, null], "900 K": [-570, -372, -176, null]}, "c": {"300 K": [null, null, null, null], "600 K": [null, null, null, null], "900 K": [null, null, null, null]}}, "conductivity_over_relaxation_time_1e18_per_ohm_m_s": {"300 K": [0.062, 0.62, 6.0, null], "600 K": [0.06, 0.6, 5.8, null], "900 K": [0.057, 0.57, 5.6, null]}, "conductivity_over_relaxation_time_by_axis_1e18_per_ohm_m_s": {"a": {"300 K": [0.089, 0.89, 8.5, null], "600 K": [0.085, 0.85, 8.2, null], "900 K": [0.081, 0.81, 7.9, null]}, "b": {"300 K": [0.097, 0.97, 9.4, null], "600 K": [0.094, 0.94, 9.2, null], "900 K": [0.091, 0.91, 8.9, null]}, "c": {"300 K": [null, null, null, null], "600 K": [null, null, null, null], "900 K": [null, null, null, null]}}, "undoped_seebeck_coefficient_microvolt_per_K": {"900 K": -106}, "undoped_seebeck_coefficient_with_scattering_by_density_of_states_microvolt_per_K": {"900 K": -328}, "undoped_seebeck_coefficient_by_axis_microvolt_per_K": {"a": {"900 K": 210}, "b": {"900 K": -828}, "c": {"900 K": 1334}}, "undoped_conductivity_over_relaxation_time_1e18_per_ohm_m_s": {"900 K": 2.3e-05}, "undoped_conductivity_over_relaxation_time_by_axis_1e18_per_ohm_m_s": {"a": {"900 K": 4.1e-05}, "b": {"900 K": 2.4e-05}, "c": {"900 K": 3.1e-06}}, "undoped_carriers_of_each_sign_per_cm3": {"900 K": 220000000000000.0}, "fermi_level_above_the_conduction_band_bottom_eV": {"300 K": [-0.09, -0.03, 0.07, null], "600 K": [-0.22, -0.1, 0.06, null], "900 K": [-0.36, -0.18, 0.03, null]}, "conductivity_mass_in_electron_masses": {"300 K": [0.46, 0.46, 0.47, null], "600 K": [0.47, 0.47, 0.49, null], "900 K": [0.49, 0.49, 0.51, null]}, "seebeck_mass_in_electron_masses": {"300 K": [0.86, 0.84, 0.66, null], "600 K": [0.69, 0.68, 0.6, null], "900 K": [0.6, 0.6, 0.55, null]}, "highest_power_factor_over_relaxation_time_1e10_W_per_m_K2_s": {"300 K": 6.2, "600 K": 12, "900 K": 17}, "doping_at_that_power_factor_per_cm3": {"300 K": 4e+19, "600 K": 7e+19, "900 K": 1e+20}, "seebeck_coefficient_at_that_power_factor_microvolt_per_K": {"300 K": -168, "600 K": -172, "900 K": -171}, "gap_of_these_bands_eV": 2.02}, "ground_state": {"method": "r²SCAN+rVV10", "program": "dft", "energy_above_hull_meV_per_atom": 0, "magnetic_order": "none"}, "notes_on_the_results": {"notes": ["The bands are r²SCAN's, corrected by a fit to HSE06's own levels at 63 k-points. Near the edges the fit misses a point that is left out of it by about 2 meV, on average.", "The bands have a gap of 2.02 eV, against a gap of 1.51 eV in r²SCAN with spin–orbit coupling.", "Within 0.3 eV of their bottom, the conduction bands have minima at Γ (one valley).", "The sums count the calculated bands' states within 1.2 eV of the band edges, with BoltzTraP2's limit on the Fermi function's argument (fd._FD_XMAX) set to 60. For the second set, our script finds the mean squared velocity at each energy in bins of 0.005 meV, on up to eight randomly shifted k-meshes.", "BoltzTraP2 interpolated the bands from 523 k-points that symmetry leaves distinct, and misses further points near the edges by about 1 meV. The crystal's lattice planes lie up to 9.5 Å apart, so each k-point near a band edge was put on a line of 12 across the zone, at right angles to those planes. As a check, the sums were repeated with lines of half as many, and with a Fourier series that is smoother from one line to the next, each time with other random shifts. That changes the given tables of Seebeck coefficients and conductivities by 5% or less, with a coefficient's size taken as at least 86 μV/K and at most 500. Any that it changes by over 5%, or doesn't give, is null, as is an axis's coefficient wherever its conductivity is. So is any mass or power factor that rests on one, or itself changes by over 10%, or whose best doping isn't settled. The values along an axis are null wherever it conducts under 2% as well as the best, since the fit's errors of a few meV can exceed the bands' own dispersion along it.", "The undoped values hang on the gap, and the coefficient above all on the assumption that electrons and holes have the same relaxation time. At 900 K they hold only for a perfect crystal, since a real one's defects can outnumber so few carriers. At 300 and 600 K so few carriers cross the gap that they aren't given.", "A Seebeck coefficient is also null where the Fermi level would lie over 0.5 eV beyond the gap, which wasn't calculated.", "The values without an axis are for grains of all orientations side by side. It can conduct under 5% as well along c as it does at best, so the coefficient there is of little use."]}, "run_times": {"this_property": ["r²SCAN single point, 2 runs (6 atoms): 5 s (60 k-points) and 8 s (252 k-points) on 4 vCPUs (AMD EPYC).", "r²SCAN single point with band energies, 2 runs (6 atoms, 60 k-points): 6 s (bands at 4 k-points) and 8 s (bands at 102 k-points) on 4 vCPUs (AMD EPYC).", "r²SCAN+SOC single point with band energies, 3 runs (6 atoms, 60 k-points): from 10 s (bands at 56 k-points) to 21 s (bands at 111 k-points) on 16 vCPUs (Intel Xeon), summing to 44 s.", "r²SCAN+SOC single point with band energies, 2 runs (6 atoms, 60 k-points): 13 s (bands at 16 k-points) and 17 s (bands at 15 k-points) on 4 vCPUs (Intel Xeon).", "Gaussian-process model of a hybrid's correction to the bands, 3 runs: 1 to 2 s each on 4 vCPUs (AMD EPYC), summing to 5 s.", "HSE06+SOC single point with band energies, 2 runs (6 atoms, 36 k-points, light settings): 75 s (bands at 20 k-points) and 91 s (bands at 27 k-points) on 16 vCPUs (Intel Xeon).", "r²SCAN+SOC single point with band energies, 2 runs (6 atoms, 60 k-points, bands at 124 k-points): 19 s each on 16 vCPUs (Intel Xeon).", "BoltzTraP2, band interpolation and Boltzmann transport, 3 runs (6 atoms, 6 bands): from 11 s (374 irreducible k-points) to 13 s (523 irreducible k-points) on 4 vCPUs (AMD EPYC), summing to 36 s.", "BoltzTraP2, band interpolation and search for valleys (6 atoms, 6 bands, 281 irreducible k-points): 4 s on 4 vCPUs (AMD EPYC).", "Together these used 73 vCPU-minutes."]}}